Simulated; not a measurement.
{"material": "amorphous Sn₈₀Ge₂₀ oxide", "nominal_atomic_percent": {"Ge": 6.67, "O": 66.67, "Sn": 26.67}, "how_its_cells_were_made": "The learned potential PET-MAD-S 1.6 cooled 6 melts of about 102 atoms (starting temperature 3300 to 3800 K) at 72 to 84 K/ps, with its pressure corrected to DFT's, to 45% of their starting temperature, and then to 300 K in a few ps. VASP, in r²SCAN+rVV10 without spin, then relaxed each glass's atoms and volume at 0 K. Springs kept the hot anions from pairing. So fast a quench leaves more disorder than a real glass has, and the composition may really crystallise or unmix.", "cell": "Number 2 of 6. One cell's values scatter about the glass's.", "atoms_in_the_cell": {"Ge": 7, "O": 68, "Sn": 27}, "structure": {"method": "A learned potential's quench, last relaxed in r²SCAN+rVV10 by our DFT code.", "cubic_cell_side_angstrom": 10.836, "positions_angstrom": {"Ge": [[3.0, 0.6, 2.98], [6.49, 2.37, 10.37], [9.7, 9.02, 7.5], [8.78, 2.39, 5.3], [5.29, 1.64, 7.63], [9.87, 2.54, 0.21], [2.1, 10.26, 6.31]], "O": [[2.17, 5.6, 7.38], [0.2, 3.05, 8.33], [8.64, 3.61, 6.59], [2.69, 9.73, 7.93], [6.53, 1.88, 2.67], [6.95, 6.83, 0.47], [0.49, 8.16, 7.42], [8.43, 8.21, 3.02], [7.79, 5.48, 8.62], [3.38, 9.73, 2.78], [2.18, 2.83, 5.92], [9.16, 9.36, 5.73], [2.37, 9.78, 10.78], [9.61, 6.58, 0.8], [6.52, 2.39, 8.61], [4.0, 1.55, 3.94], [7.45, 1.22, 5.44], [0.44, 3.59, 0.49], [7.49, 0.98, 0.01], [1.15, 0.69, 7.0], [3.05, 7.79, 5.97], [3.81, 4.49, 1.6], [10.42, 5.56, 6.78], [10.3, 0.9, 10.67], [1.03, 9.39, 5.21], [7.52, 3.5, 4.35], [5.12, 5.05, 9.81], [1.99, 5.26, 4.94], [3.26, 7.59, 8.95], [10.29, 5.93, 9.35], [5.78, 10.79, 7.32], [10.18, 1.26, 5.06], [0.93, 5.88, 2.14], [10.58, 6.9, 4.63], [8.53, 7.77, 7.96], [4.39, 4.33, 4.33], [8.8, 5.54, 3.19], [6.32, 5.23, 2.59], [3.49, 3.63, 8.06], [9.26, 2.68, 1.84], [2.9, 1.23, 1.36], [4.92, 9.95, 9.76], [1.33, 0.73, 3.59], [10.09, 3.6, 4.45], [0.45, 8.9, 2.51], [5.14, 2.7, 6.24], [2.12, 1.92, 9.98], [6.75, 3.79, 0.57], [1.88, 3.37, 2.83], [8.01, 8.96, 10.49], [2.82, 7.3, 3.17], [4.81, 2.05, 10.78], [10.43, 9.42, 9.22], [6.32, 9.92, 4.32], [5.94, 7.75, 8.94], [2.3, 4.91, 10.36], [5.94, 8.4, 6.46], [8.84, 3.33, 9.88], [8.57, 10.5, 7.87], [4.89, 5.73, 7.11], [9.09, 0.04, 2.83], [1.29, 7.52, 0.05], [7.58, 6.29, 5.51], [3.74, 1.12, 8.24], [5.91, 9.86, 1.54], [5.28, 7.3, 3.76], [3.66, 10.32, 5.49], [4.35, 7.47, 0.81]], "Sn": [[1.51, 8.66, 9.23], [10.18, 7.2, 2.65], [7.15, 10.75, 2.7], [3.59, 0.54, 10.3], [0.93, 2.55, 4.42], [3.54, 4.42, 6.16], [5.6, 2.62, 4.32], [2.48, 8.36, 1.49], [2.73, 5.26, 3.13], [3.53, 5.58, 8.85], [0.52, 5.63, 0.17], [7.75, 3.77, 2.34], [1.94, 2.3, 7.96], [8.53, 6.97, 9.93], [7.24, 10.14, 6.1], [2.46, 3.16, 0.72], [9.58, 4.33, 8.25], [6.69, 6.62, 7.35], [1.24, 6.81, 6.07], [7.12, 6.85, 3.57], [4.59, 8.95, 7.95], [5.39, 5.53, 0.8], [9.33, 5.31, 5.2], [4.07, 8.61, 4.47], [10.49, 10.21, 4.04], [5.95, 8.59, 0.05], [8.85, 10.67, 9.88]]}}, "density": {"method": "The volume that VASP's r²SCAN+rVV10 gave after the learned potential's quench.", "known_error": "It was 4% from the measured density (root mean square) in 45 oxide glasses and dense films.", "g_per_cm3": 6.27}, "thermal_conductivity": {"method": "Calculated by the harmonic theory of Allen and Feldman, in r²SCAN+rVV10 without spin, by our plane-wave PAW DFT code. That relaxed the cell's atoms again at its volume, to 0.003 eV/Å, and found its force constants by perturbation theory, at 500 eV and Γ. They were interpolated to 4×4×4 wavevectors, with the long-ranged forces of the Born charges. A mode's diffusivity sums its couplings to the others by the heat flux, and we gave that sum's delta function a Gaussian's standard deviation of 1.1 meV, which is four spacings of the lower half of the modes. The modes have Bose–Einstein statistics, and the structure is frozen at every temperature. Anharmonicity, the long free paths of sound waves, any electrons' heat and a film's interfaces are left out.", "known_error": "It usually reads low, and it failed its check on films. For about 55 bulk oxide glasses at room temperature, it gave a median 0.8 of the measured value, and 0.65 to 1.1 for eight in ten. About a quarter of those were measured as diffusivities, which we multiplied by our own heat capacities. For 19 oxide and nitride films the median was 0.8 too, but that range was 0.5 to 1.6, and it predicted the changes between one laboratory's films no better than assuming none. In–Zn and In–Ga–Zn oxides read 0.45 to 0.75, and no oxide of Hf or Zr could be checked. Other temperatures are nearly unchecked, and the cold values can be much lower still, as Si₃N₄'s was at 100 K.", "at_300_k_w_per_m_k": 0.805, "along_x_y_and_z_at_300_k_w_per_m_k": [0.795, 0.778, 0.843], "by_temperature_w_per_m_k": {"100 K": 0.441, "150 K": 0.588, "200 K": 0.688, "250 K": 0.757, "300 K": 0.805, "400 K": 0.865, "500 K": 0.898, "600 K": 0.918}}, "dielectric_response": {"method": "Perturbation theory in r²SCAN+rVV10 by our DFT code, on a shifted 2×2×2 mesh, with the ions' part from the harmonic modes at Γ. One soft mode can dominate that part in a cell.", "known_error": "These weren't themselves checked against measurements. In 356 oxide cells both constants were a median 2% above those of a method in VASP, whose static constant erred by about 25% against measured oxides. That one was 1.6 to 1.8 times too high for five of nine films with much La or Zr, and only 0.4 to 0.6 of the four highest measured constants, those of Nb₂O₅, SrTa₂O₆, LaLuO₃ and a bismuth borate.", "electronic_dielectric_constant": 4.19, "static_dielectric_constant": 19.0, "mean_born_charges_e": {"Ge": 3.62, "O": -2.03, "Sn": 4.18}}, "run_times": ["r²SCAN+rVV10 relaxation, perturbation theory with a field and Allen–Feldman sums in our DFT code (102 atoms): 731 s on 16 vCPUs (AMD EPYC)."]}